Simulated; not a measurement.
{"formula": "Na3Ca3AlP4", "space_group": "P6_3mc", "property": "piezoelectric response", "method": {"name": "r²SCAN, from the Berry phases and stresses of strained cells, the Born charges and the vibrations at Γ, at 0 K", "program": "dft", "known_error": "In our tests of r²SCAN on three crystals like wurtzite, d₃₃ was 2 to 20% from the measured one, and a soft crystal's coefficients, or those whose electrons' and atoms' parts largely cancel, can be much further off."}, "notes": ["The coefficients are the independent ones of one domain, in Voigt's notation, with x along a and y in the plane of a and b. e is for a held strain, and d for a free crystal. Both change sign in the inverted crystal.", "The remaining notes are on the crystal's structure and ground state.", "The gap in r²SCAN is typically 20 to 30% too narrow, by our tests."], "structure": {"cell": {"a": 9.158, "c": 7.025}, "sites": [["Na", "6c", 0.1357, 0.8643, 0], ["Ca", "6c", 0.474, 0.526, 0.3301], ["Al", "2b", "1/3", "2/3", 0.7096], ["P", "2b", "1/3", "2/3", 0.0546], ["P", "6c", 0.1919, 0.8081, 0.603]], "relaxed_in": "r²SCAN", "starting_structure": "a measured one from the Crystallography Open Database"}, "values": {"largest_longitudinal_e_C_per_m2": 0.46, "largest_longitudinal_d_pC_per_N": 6.4, "largest_shear_d_pC_per_N": 8.3, "size_of_hydrostatic_d_pC_per_N": 0.5, "largest_longitudinal_g_mV_m_per_N": 47.5, "largest_thickness_coupling_k2_percent": 1.7, "largest_shear_thickness_coupling_k2_percent": 1.8, "largest_clamped_film_e31f_C_per_m2": 0.35, "largest_harvesting_figure_GPa": 0.95, "e_C_per_m2": {"e15": 0.09, "e31": 0.25, "e33": -0.46}, "d_pC_per_N": {"d15": 3.7, "d31": 3.5, "d33": -6.4}, "elastic_constants_GPa": {"C11": 80.7, "C12": 31.7, "C13": 21.4, "C33": 94.9, "C44": 24.3}}, "ground_state": {"method": "r²SCAN", "program": "dft", "energy_above_hull_meV_per_atom": 0, "magnetic_order": "none"}, "notes_on_the_results": {"notes": ["The longitudinal e is largest in size along c, at −0.46 C/m². Of that, −0.23 comes from the electrons with the atoms held, and −0.23 from the atoms' shifts, to which the vibration at 127 cm⁻¹ (80% Na, by kinetic energy) gives −0.12.", "A plate's most nearly longitudinal thickness vibration has a coupling k² of up to 1.7%, with the plate's normal along c. Along it, the static permittivity with the cell held is 14.7, and the stiffness against stretching is 95 GPa. A shear thickness vibration's k² is up to 1.8%, with the normal along any direction 36° from c. Its motion is along (x, y, z) = (0.88, 0.00, −0.47) if the normal lies between x and z, with an e of 0.27 C/m² in size and a stiffness at zero field of 31.5 GPa. The static permittivity along that normal is 14.2.", "In a film that its substrate holds in the plane, the transverse coefficient e₃₁,f, which is the charge on its faces for a stretch in the plane, is up to 0.35 C/m² in size, with the film's normal along c. With that normal, e₃₁,f is +0.35 C/m² for any stretch in the plane. Of the +0.35, +0.14 comes from the electrons with the atoms held, and +0.21 from the atoms' shifts, to which the vibration at 237 cm⁻¹ (75% P and 24% Al, by kinetic energy) gives +0.16. The harvesting figure e₃₁,f²/ε is up to 0.95 GPa, with the normal along c, where the film's relative permittivity is 14.9.", "In size, the largest longitudinal d is 6.4 pC/N, along c. The largest voltage coefficient g of a plate with electrodes on its faces, which is d over the free crystal's permittivity, both along its normal, is 47.5 mV m/N, along c. The largest shear coefficient of any cut is 8.3 pC/N in size, with the field along any direction 32° from c, and the shear in a plane that contains the field. The hydrostatic coefficient, which is the polarisation that an equal pressure on all sides gives, is 0.5 pC/N in size. For a field along the polar axis, in whichever sense gives the larger result, the least of the three principal strain coefficients is −3.5 pC/N."]}, "run_times": {"this_property": ["r²SCAN DFPT Γ-point phonons, permittivity and Born charges with their ground state (22 atoms, 36 k-points, further k-points of its own for the field's response): 7 s on one H100 GPU.", "r²SCAN single point with Berry-phase polarisation, 3 runs (22 atoms, 80 k-points): 29 s each on 4 vCPUs (AMD EPYC), summing to 87 s.", "r²SCAN single point with Berry-phase polarisation, 2 runs (22 atoms, 80 k-points): 14 to 17 s each on 16 vCPUs (AMD EPYC).", "Together these used 14 vCPU-minutes and 7 s of an H100."]}}